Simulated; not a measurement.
{"material": "amorphous SiO₂/largely crystalline HfO₂ with an oxide layer of 75% Ce and 25% Ta", "family": "dipole layers between amorphous silica and largely crystalline hafnia", "design": {"dopant": "Ce", "codopant": "Ta", "share": 25}, "added_cations_1e14_per_cm2": {"Ce": 5.44, "Ta": 1.81}, "method": "Learned potentials made this structure. NEP89 quenched the two films, and PET-MAD relaxed them, and then, with every mass set to 25 u, melted the middle of the stack at 5000 K, held it at 3200 K for 4.5 ps, cooled it to 1400 K in 9 ps and then to 100 K, and relaxed it. r²SCAN at 500 eV (PAW, Γ point, dipole correction) then relaxed it for up to 12 steps, towards 0.12 eV/Å. Atoms tagged 0 stayed where the potentials put them, and those tagged 2 moved as one body. The undoped stacks' and crystalline oxides' values were calculated beforehand in the DFT code, with the same PAW files. A threshold shift is the vacuum step of a blank, which is the same stack with a layer of HfO₂, less this stack's.", "check_against_measurements": "This method missed its check: for six elements, differences between mean shifts were 0.32 V off, where 0.25 was allowed and predicting no change gives 0.44. That supports a large change's direction, and not its size. The other quantities are unchecked. No measured shift was compared for Ce.", "limits": "There is no silicon channel, gate metal or fixed charge, and the layer was put at the interface by hand. The potentials have no explicit long-range electrostatics. PET-MAD's energies favour large dipoles more than r²SCAN's do, so it probably exaggerates differences between layers. The slab's free faces can set its gap. The melt's height is fixed by an assumed volume for each oxide, which the added thickness mostly repeats.", "note": "This is one small glass. Its step scatters from glass to glass by 0.6 to 1.2 V, depending on the layer, so only the mean of many is a prediction. A state's shares are as the DFT code divides it among the atoms, and another division would give other shares.", "zero_of_the_shifts": "The blank only adds HfO₂ to HfO₂, which should shift nothing, yet its vacuum step lies 0.26 ± 0.05 V from that of the stack with no layer, for an unknown cause. So the zero of these shifts is unsure by about that much, and those from the blank were mostly more negative than the measured ones.", "threshold_shift_of_all_cells_V": {"mean": -0.373, "standard_error": 0.055, "cells": 120, "mean_from_the_stack_with_no_layer": -0.098}, "r2SCAN": {"vacuum_step_hafnia_less_silica_eV": -0.838, "slab_gap_eV": 0.706, "highest_filled_state_shares": {"Si": 0.0, "O": 0.96, "Hf": 0.04, "Ce": 0.0, "Ta": 0.0}, "lowest_empty_state_shares": {"Si": 0.0, "O": 0.04, "Hf": 0.0, "Ce": 0.96, "Ta": 0.0}, "threshold_shift_V": -1.183, "largest_force_left_eV_per_angstrom": 0.09, "dopants": {"Ce": {"effective_coordination_number": 4.23, "oxygen_bond_angstrom": 2.196, "share_of_its_oxygens_on_Si": 0.35, "share_of_its_oxygens_on_Hf": 0.45}, "Ta": {"effective_coordination_number": 5.49, "oxygen_bond_angstrom": 1.973, "share_of_its_oxygens_on_Si": 0.17, "share_of_its_oxygens_on_Hf": 0.67}}, "Si_O_Si_bridges": 41, "oxygens_on_one_Si": 14, "O_O_bonds": 0}, "structure_from_the_learned_potentials": {"cell_angstrom": [10.5, 10.5, 30.0], "elements": "Si O O Si O O Si O O O O O O O O O O O Si Si O Si O O O O Si Si O O Si O O Si Si O Si O Si Si O O O O Si Si O O O O O O O Si Si O O O Si Si Si O O Si O O O Si O O O Si O Hf Hf O Hf O O O Hf O O Hf O O O O O O Hf Hf Hf O O O O Hf O Hf Hf O O Hf Hf O O Hf O Hf Hf O Hf O Hf O Hf O O O O O Hf O O Hf O O O Hf O O O O O O O O O O O Hf O Hf Ce O Ce O Ce Ce O O O O O O O Ta O O Ce O O O Ce O O Ta O", "tags": "1101100101110010011011110110010001000101000001111001001000110110100010101112221221122122211212112222111212211222211211112211221211212112212211121111111111111111111111111", "positions_angstrom": [[6.844, 8.908, 14.484], [3.264, 6.525, 10.123], [6.627, 9.704, 5.612], [9.112, 10.366, 13.297], [7.898, 0.36, 12.301], [6.718, 4.893, 7.805], [4.509, 2.993, 8.518], [5.895, 2.892, 9.343], [7.6, 8.615, 7.903], [3.408, 2.246, 13.37], [2.882, 5.702, 12.767], [6.669, 9.454, 10.374], [5.556, 5.339, 5.468], [1.045, 4.351, 6.129], [4.002, 9.892, 10.125], [8.348, 3.036, 8.469], [1.243, 9.675, 5.742], [7.35, 4.616, 10.446], [0.029, 4.296, 11.692], [0.204, 8.68, 6.519], [8.393, 9.363, 14.38], [6.494, 10.153, 11.821], [3.786, 7.82, 15.527], [1.344, 9.762, 10.534], [4.457, 6.346, 7.588], [5.336, 0.796, 11.96], [2.239, 6.122, 11.334], [7.862, 9.688, 6.688], [9.864, 2.401, 6.432], [1.357, 4.826, 10.909], [4.021, 10.445, 8.628], [7.293, 3.114, 6.02], [2.915, 6.08, 5.495], [0.583, 2.242, 9.797], [3.371, 5.82, 8.65], [4.822, 3.277, 6.939], [7.117, 3.914, 9.049], [10.424, 0.902, 9.167], [1.555, 5.878, 6.384], [7.941, 5.916, 11.194], [3.652, 4.265, 9.068], [3.831, 10.454, 5.508], [1.917, 5.953, 7.966], [3.85, 1.557, 8.718], [6.113, 4.17, 6.467], [0.687, 8.163, 12.828], [7.832, 7.106, 10.106], [9.437, 5.486, 11.618], [6.138, 9.101, 13.032], [1.891, 1.73, 6.361], [5.171, 9.845, 7.646], [1.89, 1.888, 10.722], [8.015, 0.734, 7.177], [0.844, 2.901, 6.865], [2.547, 8.747, 15.083], [9.223, 9.119, 6.01], [2.683, 10.059, 7.792], [0.941, 3.118, 8.479], [0.127, 9.818, 9.474], [7.815, 8.621, 9.545], [2.395, 0.167, 6.306], [0.39, 3.926, 13.251], [1.184, 8.285, 15.87], [8.362, 2.306, 6.998], [2.094, 8.769, 13.475], [4.749, 7.971, 5.589], [0.517, 7.113, 6.127], [4.431, 6.442, 5.974], [9.197, 9.292, 10.02], [0.293, 8.938, 8.126], [10.065, 3.012, 10.813], [5.069, 9.499, 6.047], [4.889, 0.371, 20.764], [0.765, 0.348, 19.374], [3.8, 0.889, 16.683], [3.677, 9.163, 22.712], [4.794, 7.415, 23.001], [6.159, 0.412, 24.474], [4.688, 7.468, 20.867], [3.675, 5.668, 22.713], [4.792, 0.414, 22.999], [0.556, 4.466, 18.536], [2.133, 2.272, 19.76], [7.458, 9.157, 24.102], [3.677, 2.166, 22.711], [7.539, 9.649, 19.352], [8.927, 5.661, 22.713], [6.203, 2.158, 22.515], [8.602, 0.408, 24.524], [4.92, 2.053, 18.455], [4.972, 3.801, 17.29], [2.209, 9.162, 24.106], [0.42, 5.651, 20.295], [3.353, 3.916, 24.525], [5.848, 4.986, 18.672], [4.533, 3.967, 20.87], [8.602, 3.906, 24.523], [4.792, 3.916, 22.999], [8.607, 7.41, 24.53], [7.454, 2.157, 24.1], [5.345, 8.032, 16.798], [2.277, 6.085, 20.066], [10.446, 2.025, 18.446], [2.206, 2.164, 24.101], [4.165, 9.081, 19.752], [0.91, 3.914, 24.475], [8.929, 9.157, 22.712], [8.942, 8.126, 18.942], [2.38, 9.722, 19.829], [10.046, 7.409, 23.004], [10.042, 3.909, 23.0], [0.958, 9.153, 22.522], [7.457, 5.658, 24.102], [4.755, 9.871, 17.839], [7.728, 5.595, 17.443], [3.358, 7.416, 24.532], [3.99, 2.198, 20.262], [1.374, 5.532, 15.678], [9.829, 0.424, 20.84], [9.925, 7.402, 20.582], [6.205, 9.156, 22.518], [6.165, 7.41, 24.475], [9.137, 3.379, 19.16], [10.064, 3.911, 20.908], [6.16, 3.912, 24.473], [2.206, 5.664, 24.105], [5.022, 4.329, 13.964], [0.953, 2.158, 22.517], [7.112, 6.195, 12.534], [6.815, 5.39, 14.312], [6.204, 5.659, 22.517], [5.533, 2.002, 15.988], [0.955, 5.658, 22.519], [2.112, 1.045, 17.66], [8.689, 5.404, 19.196], [3.353, 0.415, 24.524], [8.926, 2.157, 22.709], [0.731, 3.04, 16.099], [0.915, 7.409, 24.48], [0.911, 0.414, 24.474], [7.125, 7.53, 17.817], [4.206, 5.774, 19.782], [4.271, 7.416, 18.404], [10.043, 0.408, 23.0], [7.073, 0.92, 17.472], [8.715, 5.524, 15.479], [2.514, 4.117, 14.153], [6.154, 9.715, 15.741], [7.579, 0.424, 20.981], [9.379, 2.889, 15.117], [8.449, 1.081, 16.19], [3.219, 2.97, 16.334], [10.224, 9.434, 12.577], [9.809, 1.175, 13.886], [6.578, 7.402, 15.015], [10.176, 9.516, 18.436], [8.081, 3.515, 17.344], [0.037, 6.734, 15.688], [1.171, 7.333, 11.546], [9.652, 6.982, 17.39], [5.565, 2.337, 13.63], [10.383, 7.18, 13.839], [7.499, 3.464, 13.999], [5.992, 5.25, 16.222], [2.84, 0.308, 11.638], [3.301, 4.3, 18.352], [3.044, 10.283, 15.277], [1.679, 3.074, 17.814], [7.69, 1.974, 19.568]]}, "structure_after_r2SCAN": {"cell_angstrom": [10.5, 10.5, 30.0], "elements": "Si O O Si O O Si O O O O O O O O O O O Si Si O Si O O O O Si Si O O Si O O Si Si O Si O Si Si O O O O Si Si O O O O O O O Si Si O O O Si Si Si O O Si O O O Si O O O Si O Hf Hf O Hf O O O Hf O O Hf O O O O O O Hf Hf Hf O O O O Hf O Hf Hf O O Hf Hf O O Hf O Hf Hf O Hf O Hf O Hf O O O O O Hf O O Hf O O O Hf O O O O O O O O O O O Hf O Hf Ce O Ce O Ce Ce O O O O O O O Ta O O Ce O O O Ce O O Ta O", "tags": "1101100101110010011011110110010001000101000001111001001000110110100010101112221221122122211212112222111212211222211211112211221211212112212211121111111111111111111111111", "positions_angstrom": [[6.936, 9.092, 14.385], [3.281, 6.565, 10.098], [6.627, 9.704, 5.612], [9.186, 10.567, 13.183], [7.98, 0.508, 12.159], [6.718, 4.893, 7.805], [4.509, 2.993, 8.518], [5.895, 2.892, 9.34], [7.6, 8.615, 7.903], [3.469, 2.36, 13.294], [2.824, 5.834, 12.729], [6.72, 9.524, 10.323], [5.556, 5.339, 5.468], [1.045, 4.351, 6.129], [4.041, 9.906, 10.129], [8.348, 3.036, 8.469], [1.243, 9.675, 5.742], [7.336, 4.627, 10.445], [0.011, 4.376, 11.633], [0.204, 8.68, 6.519], [8.48, 9.545, 14.254], [6.563, 10.307, 11.722], [3.88, 7.944, 15.355], [1.412, 9.811, 10.47], [4.457, 6.346, 7.588], [5.41, 0.955, 11.832], [2.21, 6.217, 11.277], [7.862, 9.688, 6.688], [9.864, 2.401, 6.432], [1.333, 4.917, 10.855], [4.021, 10.445, 8.628], [7.293, 3.114, 6.02], [2.915, 6.08, 5.495], [0.558, 2.264, 9.795], [3.371, 5.82, 8.65], [4.822, 3.277, 6.939], [7.117, 3.914, 9.049], [10.395, 0.914, 9.19], [1.555, 5.878, 6.384], [7.92, 5.966, 11.131], [3.652, 4.265, 9.068], [3.831, 10.454, 5.508], [1.917, 5.953, 7.966], [3.85, 1.557, 8.718], [6.113, 4.17, 6.467], [0.723, 8.324, 12.702], [7.838, 7.11, 10.012], [9.408, 5.551, 11.597], [6.188, 9.305, 12.963], [1.891, 1.73, 6.361], [5.171, 9.845, 7.646], [1.856, 1.941, 10.736], [8.015, 0.734, 7.177], [0.844, 2.901, 6.865], [2.639, 8.866, 14.929], [9.223, 9.119, 6.01], [2.683, 10.059, 7.792], [0.941, 3.118, 8.479], [0.146, 9.83, 9.464], [7.844, 8.642, 9.524], [2.395, 0.167, 6.306], [0.389, 4.028, 13.188], [1.274, 8.428, 15.72], [8.362, 2.306, 6.998], [2.176, 8.854, 13.323], [4.749, 7.971, 5.589], [0.517, 7.113, 6.127], [4.431, 6.442, 5.974], [9.243, 9.262, 10.038], [0.293, 8.938, 8.126], [10.043, 3.076, 10.78], [5.069, 9.499, 6.047], [5.009, 0.537, 20.573], [0.847, 0.529, 19.159], [3.866, 1.041, 16.51], [3.792, 9.337, 22.52], [4.91, 7.589, 22.809], [6.275, 0.586, 24.281], [4.805, 7.647, 20.685], [3.791, 5.842, 22.521], [4.907, 0.588, 22.806], [0.634, 4.646, 18.353], [2.218, 2.462, 19.553], [7.573, 9.331, 23.91], [3.792, 2.34, 22.519], [7.617, 9.882, 19.154], [9.043, 5.835, 22.521], [6.319, 2.332, 22.323], [8.717, 0.582, 24.332], [4.991, 2.217, 18.292], [5.044, 3.975, 17.14], [2.324, 9.336, 23.914], [0.522, 5.836, 20.131], [3.468, 4.09, 24.333], [5.951, 5.147, 18.517], [4.625, 4.117, 20.676], [8.717, 4.08, 24.33], [4.907, 4.09, 22.807], [8.722, 7.584, 24.338], [7.57, 2.331, 23.907], [5.41, 8.185, 16.665], [2.376, 6.252, 19.894], [10.518, 2.21, 18.254], [2.322, 2.338, 23.909], [4.245, 9.26, 19.589], [1.026, 4.088, 24.283], [9.044, 9.331, 22.52], [9.021, 8.319, 18.778], [2.478, 9.948, 19.645], [10.161, 7.583, 22.812], [10.157, 4.083, 22.807], [1.073, 9.327, 22.33], [7.572, 5.832, 23.91], [4.812, 10.039, 17.674], [7.759, 5.773, 17.333], [3.474, 7.59, 24.34], [4.062, 2.351, 20.109], [1.402, 5.686, 15.519], [9.915, 0.6, 20.637], [10.022, 7.588, 20.386], [6.32, 9.33, 22.326], [6.28, 7.584, 24.283], [9.228, 3.557, 19.0], [10.163, 4.075, 20.716], [6.276, 4.086, 24.281], [2.322, 5.838, 23.913], [5.05, 4.485, 13.849], [1.069, 2.332, 22.325], [7.064, 6.346, 12.423], [6.855, 5.564, 14.214], [6.32, 5.833, 22.325], [5.602, 2.154, 15.828], [1.07, 5.832, 22.327], [2.179, 1.22, 17.458], [8.78, 5.574, 19.027], [3.468, 0.589, 24.331], [9.042, 2.331, 22.517], [0.839, 3.202, 15.912], [1.03, 7.583, 24.288], [1.026, 0.588, 24.282], [7.176, 7.71, 17.707], [4.302, 5.952, 19.645], [4.331, 7.584, 18.25], [10.158, 0.582, 22.808], [7.128, 1.091, 17.34], [8.752, 5.677, 15.342], [2.498, 4.208, 14.089], [6.256, 9.892, 15.644], [7.683, 0.608, 20.833], [9.412, 3.091, 15.043], [8.521, 1.253, 16.068], [3.303, 3.143, 16.159], [10.355, 9.672, 12.502], [9.832, 1.396, 13.774], [6.693, 7.583, 14.902], [10.255, 9.695, 18.238], [8.115, 3.678, 17.184], [0.083, 6.911, 15.54], [1.143, 7.438, 11.432], [9.7, 7.186, 17.222], [5.61, 2.522, 13.486], [10.374, 7.38, 13.708], [7.537, 3.633, 13.887], [5.999, 5.482, 16.09], [2.882, 0.372, 11.608], [3.384, 4.486, 18.168], [3.13, 10.408, 15.099], [1.771, 3.264, 17.656], [7.77, 2.137, 19.395]]}, "run_times": ["melt and quench of 2 cells with the learned potential PET-MAD, 64 runs (169 atoms): 2,068 to 5,326 s each on 4 vCPUs (AMD EPYC, Intel Xeon).", "r²SCAN relaxation, 127 runs (169 atoms): 461 to 5,617 s each on 16 vCPUs (AMD EPYC, Intel Xeon).", "HSE06 single point, 4 runs (169 atoms): 771 to 1,297 s each on 16 vCPUs (AMD EPYC, Intel Xeon)."]}